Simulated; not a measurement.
{"material": "amorphous Al₅₁Si₂₉B₂₀ oxynitride with 11% N", "family": "silicate glasses and oxynitrides", "design": {"base": "Al", "second": "B", "second_percent": 20, "third": "Si", "third_percent": 29, "fourth": null, "fourth_percent": 0, "nitrogen": 11}, "nominal_atomic_percent": {"Al": 19.93, "B": 7.81, "N": 6.7, "O": 54.22, "Si": 11.33}, "method": "One cell of this glass, which learned potentials quenched from the melt and DFT then relaxed. One cell's values scatter about the glass's. Springs kept the hot anions from pairing. So fast a quench leaves more disorder than a real glass has, and the composition may really crystallise or unmix. VASP then calculated the cells in r²SCAN+rVV10 at one k-point, without spin. A cell counts as relaxed if no force is over 0.15 eV/Å. A learned potential proposes how the ions follow a strain or a field, and directions in which it slides are pinned. That can leave one cell's modulus a fifth too high. The moduli are Voigt's averages, an upper bound. Neighbours are counted within 1.32 times the cation's usual distance to its three nearest anions, and their means are over the cations. The mean bond length averages each kind of bond's median. The formation energy is from the elements' crystals and molecules, whose runs had their own cutoff and k-meshes, with no correction. The electrons' responses are plain r²SCAN's. The spectrum is of independent electrons on a finer mesh, with the empty bands raised by HSE06's shift. Tauc's line is fitted where α is 30,000 to 200,000 per cm, and no gap is given where it ends well below the cells' lowest transitions. The index is at 633 nm, from ε∞ in a finite field, with that spectrum's dispersion.", "check_against_measurements": {"summary": "Against measurements on dense films and bulk glasses of oxides and oxynitrides, this method's mean error, and its root-mean-square error in a change, were: density 1% low and 5% (45 cases); Young's modulus 18% low and 21% (29 cases); index 1% high and 3% (34 cases); dielectric constant κ 3% low and 37% (76 cases); Tauc gap 13% low and 23% (31 cases, and 1 with no value). Over amorphous materials of all sorts, they were 1% high and 2% for 50 bond lengths, and 1% high and 13% for 53 coordination numbers. No formation energy or thermal conductivity was compared.", "properties": {"density": {"bar": "met", "least_change_taken_as_resolved": "12%"}, "Young's modulus": {"bar": "missed, with an error in a change of 21% (23% among films), against a bar of 11% and 64% for predicting no change", "least_change_taken_as_resolved": "26%"}, "refractive index": {"bar": "missed, with an error in a change of 4.1% among films, against a bar of 3.5% and 19% for predicting no change", "least_change_taken_as_resolved": "7%"}, "dielectric constant κ": {"bar": "missed, with an error in a change of 37% (45% among films), against a bar of 15% and 90% for predicting no change", "least_change_taken_as_resolved": "57%"}, "Tauc gap": {"bar": "missed, with an error in a change of 23%, against a bar of 9% and 39% for predicting no change", "least_change_taken_as_resolved": "26%"}, "mean bond length": {"bar": "missed, with an error in a change of 2.7% among films, against a bar of 2% and 22% for predicting no change", "least_change_taken_as_resolved": "4%"}, "mean coordination number": {"bar": "missed, with an error in a change of 13% (15% among films), against a bar of 10% and 69% for predicting no change", "least_change_taken_as_resolved": "17%"}}}, "caution": "Some of these results are doubtful; see the notes after them.", "atoms_in_the_cell": {"Al": 20, "B": 8, "N": 6, "O": 55, "Si": 11}, "density_g_per_cm3": 2.807, "youngs_modulus_gpa": 125.406, "mean_coordination": 4.051, "mean_bond_length_angstrom": 1.703, "formation_energy_ev_per_atom": -2.772, "static_dielectric_constant": 6.401, "refractive_index": 1.654, "tauc_gap_ev": 5.829, "bulk_modulus_gpa": 86.315, "shear_modulus_gpa": 49.849, "electronic_dielectric_constant": 2.694, "hse06_gap_between_levels_at_gamma_ev": 4.592, "failures": [], "structure_from_the_learned_potential": {"cubic_cell_side_angstrom": 10.413, "positions_angstrom": {"Al": [[4.492, 6.091, 6.123], [5.028, 7.146, 3.09], [5.306, 9.734, 5.045], [0.212, 9.576, 5.521], [3.653, 3.179, 6.322], [4.362, 8.506, 8.046], [9.701, 3.432, 9.669], [7.309, 9.952, 7.656], [9.235, 9.035, 2.281], [9.561, 4.06, 4.484], [4.402, 5.472, 8.688], [5.408, 2.229, 1.955], [4.446, 9.611, 1.946], [2.446, 1.153, 2.136], [5.837, 5.027, 0.705], [10.056, 1.27, 3.424], [2.106, 3.182, 3.985], [9.126, 7.463, 7.498], [0.735, 3.073, 7.031], [9.183, 6.381, 0.702]], "B": [[4.199, 7.445, 0.252], [3.804, 1.342, 8.469], [2.812, 8.452, 6.126], [1.896, 10.239, 7.594], [3.371, 3.56, 1.086], [5.293, 10.365, 9.764], [7.194, 5.65, 5.245], [6.175, 2.052, 4.551]], "N": [[4.768, 3.614, 1.052], [2.446, 0.803, 8.499], [8.486, 8.843, 8.384], [9.326, 8.204, 0.647], [5.992, 4.906, 5.49], [1.962, 9.017, 5.12]], "O": [[0.158, 10.231, 9.621], [0.921, 4.626, 3.873], [8.086, 1.062, 7.328], [1.992, 2.727, 5.856], [9.38, 2.825, 3.363], [2.586, 9.617, 2.398], [0.72, 0.009, 6.984], [8.114, 0.19, 10.231], [9.335, 2.473, 0.583], [4.225, 0.965, 2.218], [3.779, 8.27, 9.72], [1.401, 1.52, 3.541], [8.38, 3.76, 8.669], [2.342, 5.96, 8.988], [2.662, 6.9, 6.429], [5.667, 9.74, 8.465], [5.824, 3.026, 3.562], [1.61, 7.169, 3.291], [4.218, 6.196, 4.306], [0.926, 4.791, 7.13], [4.942, 6.866, 7.71], [1.841, 5.74, 1.367], [2.644, 9.064, 7.477], [4.312, 8.677, 6.057], [9.485, 0.564, 5.027], [8.456, 5.265, 4.961], [7.986, 8.64, 3.42], [9.285, 8.258, 5.778], [7.638, 5.557, 0.16], [9.662, 2.945, 6.061], [3.819, 4.694, 7.178], [5.941, 4.647, 9.083], [1.649, 1.331, 0.634], [6.964, 1.74, 1.556], [9.188, 0.413, 2.114], [4.603, 1.118, 9.59], [5.193, 8.906, 3.487], [0.174, 9.319, 3.433], [4.289, 7.771, 1.588], [4.294, 1.983, 7.396], [6.939, 7.043, 5.188], [3.761, 3.75, 4.573], [2.625, 3.862, 10.318], [2.663, 3.117, 2.21], [7.392, 2.202, 5.086], [5.308, 1.051, 4.816], [0.489, 2.469, 8.755], [0.02, 5.06, 10.119], [5.787, 5.544, 2.594], [4.607, 6.155, 10.389], [5.516, 9.8, 0.526], [0.392, 7.241, 7.77], [9.781, 5.964, 2.292], [8.001, 6.178, 7.874], [6.927, 9.463, 5.836]], "Si": [[7.494, 5.058, 8.877], [1.724, 8.76, 3.502], [8.347, 1.294, 0.978], [8.618, 1.651, 5.967], [1.16, 1.077, 9.577], [9.159, 9.39, 9.795], [0.912, 5.855, 2.718], [5.172, 4.605, 4.032], [7.854, 8.355, 4.97], [1.67, 5.165, 10.288], [1.556, 6.211, 7.48]]}}, "structure_relaxed_by_dft": {"cubic_cell_side_angstrom": 10.395, "positions_angstrom": {"Al": [[4.482, 6.081, 6.115], [5.01, 7.14, 3.082], [5.302, 9.723, 5.042], [0.205, 9.563, 5.492], [3.663, 3.17, 6.308], [4.354, 8.494, 8.03], [9.68, 3.428, 9.646], [7.293, 9.941, 7.656], [9.22, 9.018, 2.276], [9.554, 4.055, 4.487], [4.388, 5.458, 8.676], [5.396, 2.233, 1.961], [4.439, 9.598, 1.946], [2.435, 1.15, 2.132], [5.827, 5.024, 0.708], [10.031, 1.273, 3.416], [2.112, 3.169, 3.984], [9.107, 7.443, 7.473], [0.749, 3.06, 7.02], [9.168, 6.365, 0.701]], "B": [[4.177, 7.438, 0.25], [3.809, 1.344, 8.454], [2.812, 8.445, 6.112], [1.897, 10.241, 7.561], [3.363, 3.55, 1.082], [5.291, 10.35, 9.761], [7.189, 5.635, 5.263], [6.167, 2.056, 4.549]], "N": [[4.75, 3.62, 1.061], [2.444, 0.822, 8.466], [8.453, 8.809, 8.371], [9.309, 8.189, 0.647], [5.983, 4.9, 5.489], [1.968, 9.011, 5.108]], "O": [[0.158, 10.202, 9.582], [0.926, 4.613, 3.88], [8.081, 1.059, 7.333], [2.002, 2.714, 5.844], [9.361, 2.83, 3.355], [2.576, 9.602, 2.383], [0.717, 0.023, 6.948], [8.101, 0.197, 10.196], [9.308, 2.484, 0.587], [4.213, 0.966, 2.211], [3.758, 8.268, 9.699], [1.393, 1.51, 3.542], [8.357, 3.736, 8.643], [2.342, 5.958, 8.98], [2.659, 6.888, 6.419], [5.65, 9.733, 8.451], [5.831, 3.033, 3.555], [1.61, 7.151, 3.291], [4.206, 6.195, 4.302], [0.931, 4.778, 7.127], [4.934, 6.852, 7.703], [1.842, 5.713, 1.37], [2.645, 9.06, 7.461], [4.315, 8.659, 6.046], [9.451, 0.564, 5.01], [8.457, 5.259, 4.973], [7.971, 8.624, 3.413], [9.28, 8.243, 5.764], [7.625, 5.546, 0.15], [9.657, 2.937, 6.052], [3.809, 4.682, 7.169], [5.922, 4.631, 9.066], [1.635, 1.315, 0.632], [6.941, 1.722, 1.556], [9.173, 0.413, 2.106], [4.595, 1.119, 9.589], [5.182, 8.897, 3.485], [0.171, 9.301, 3.439], [4.268, 7.765, 1.589], [4.311, 1.969, 7.373], [6.936, 7.036, 5.205], [3.764, 3.746, 4.558], [2.61, 3.84, 10.286], [2.644, 3.1, 2.203], [7.376, 2.207, 5.099], [5.295, 1.053, 4.802], [0.484, 2.464, 8.738], [0.011, 5.059, 10.097], [5.785, 5.547, 2.589], [4.594, 6.147, 10.37], [5.522, 9.773, 0.538], [0.39, 7.234, 7.761], [9.763, 5.947, 2.293], [7.986, 6.149, 7.83], [6.922, 9.458, 5.83]], "Si": [[7.474, 5.039, 8.847], [1.724, 8.743, 3.494], [8.328, 1.292, 0.972], [8.605, 1.649, 5.967], [1.157, 1.069, 9.551], [9.141, 9.362, 9.771], [0.912, 5.836, 2.721], [5.175, 4.606, 4.023], [7.843, 8.345, 4.966], [1.666, 5.151, 10.267], [1.555, 6.204, 7.471]]}}, "notes_on_the_results": {"known_limit": "Over the 6 cells of amorphous Al₅₁Si₂₉B₂₀ oxynitride with 11% N, 4 of the 48 B atoms have only two neighbours. The learned potential's fast quench often leaves such atoms, so boron's coordination here, and the properties that depend on it, needn't be a real glass's."}, "run_times": ["melt and quench on the learned potential PET-MAD-S 1.6 (with VASP's single points, to correct its pressure), 6 runs (97 to 105 atoms): 6,130 to 7,881 s each on 4 vCPUs (AMD EPYC).", "r²SCAN+rVV10 relaxation in VASP, 6 runs (97 to 105 atoms): 225 to 916 s each on 16 vCPUs (AMD EPYC, Intel Xeon).", "r²SCAN response to a field in VASP, 4 runs (97 to 105 atoms): 959 to 2,254 s each on 16 vCPUs (AMD EPYC).", "r²SCAN+rVV10 force constants in VASP, 4 runs (97 to 105 atoms): 491 to 636 s each on 16 vCPUs (AMD EPYC).", "r²SCAN+rVV10 elastic constants in VASP, 6 runs (97 to 105 atoms): 550 to 866 s each on 16 vCPUs (AMD EPYC, Intel Xeon).", "HSE06 levels in VASP, 4 runs (97 to 105 atoms): 87 to 181 s each on 16 vCPUs (AMD EPYC, Intel Xeon).", "r²SCAN optical spectrum in VASP, 4 runs (97 to 105 atoms): 346 to 595 s each on 16 vCPUs (AMD EPYC, Intel Xeon)."]}